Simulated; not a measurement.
{"material": "amorphous Si₂Y₂O₇ on GaN", "family": "amorphous insulators on GaN and silicon carbide", "design": {"channel": "GaN", "host": "Si", "guest": "Y", "share": 0.5, "nitrogen": 0}, "what": "one cell of amorphous Si₂Y₂O₇", "formula": "Y20O70Si20", "method": "Quenched from the melt with the learned potential PET-MAD, which also gave the vibrations, and relaxed with its cell in r²SCAN (our DFT code). The gap with vibrations is from one snapshot, so its difference from the gap at rest is noisy. A gap is at Γ. It passes over one filled level for every 20 anions, and up to as many empty ones that are spread over fewer than ten atoms. The optical permittivity is from r²SCAN in VASP.", "check_against_measurements": {"summary": "Barriers for holes were compared with 18 photoemission values from three groups, mostly of simple oxides on GaN. A change of insulator within one group's values was 0.63 eV off, against 1.03 eV for predicting no change, but among the metal oxides alone it was hardly better than predicting no change. Barriers for electrons failed the same check (1.6 eV off, no better than no change), and oxynitrides, the interface's own dipole and the other properties are unchecked.", "properties": {"barrier for holes": {"bar": "missed, with an error in a change of 0.63 eV, where 0.5 was allowed and predicting no change gives 1.03", "least_change_taken_as_resolved": "0.65 eV"}}, "failed": {"barrier for electrons": "an error in a change of 1.63 eV, against a bar of 0.50 and 1.60 for predicting no change"}}, "known_limit": "Against 12 measured cases on GaN and SiC, ten of this method's conduction edges were within about 0.8 eV, as often high as low. MgO's was about 3 eV too low, and that of an oxide of Al and Ti 1.5 eV too high. So a change in the barrier for electrons between insulators was no better than predicting none.", "caveats": ["By our own rule, a cell is partly crystallised if its cations' strongest Bragg peak is over half a perfect crystal's. Glassy ones have 0.15 to 0.4 of it, and some lie between.", "The hybrid's gaps of these glasses can miss those of real films by about 2 eV either way. Silica's is 9.9 eV against a measured 8.9 (Afanas'ev and Stesmans, 2000), and MgO's barriers on GaN are 2.3 eV for holes and 0.1 for electrons, against a measured 1.2 and 2.8 (Supardan and colleagues, 2019)."], "quench_ps": 13.8, "partly_crystallised": false, "density_g_cm3": 3.764, "optical_permittivity_zz": 2.964, "gap_ev": {"r2scan": 4.839, "hse06": 5.887, "dielectric_dependent_pbe0": 7.452, "dielectric_dependent_pbe0_with_vibrations": 7.019}, "cations": {"Si": {"anions_around": 4.0, "median_bond_angstrom": 1.631}, "Y": {"anions_around": 6.65, "median_bond_angstrom": 2.329}}, "largest_force_left_ev_angstrom": 0.06, "structure_from_learned_potential": {"lattice_angstrom": [[11.56, 0.0, 0.0], [0.0, 11.56, 0.0], [0.0, 0.0, 11.56]], "sites_fractional": [["Si", 0.3966, 0.9995, 0.428], ["O", 0.3513, 0.011, 0.7337], ["O", 0.806, 0.7644, 0.9067], ["Y", 0.7486, 0.0691, 0.1572], ["O", 0.8758, 0.1188, 0.3029], ["Y", 0.5114, 0.2496, 0.3632], ["O", 0.1887, 0.9177, 0.8468], ["O", 0.1836, 0.7045, 0.0859], ["Y", 0.0244, 0.2585, 0.2754], ["O", 0.2281, 0.2048, 0.6924], ["O", 0.0629, 0.8126, 0.2513], ["O", 0.6239, 0.375, 0.035], ["O", 0.8684, 0.6001, 0.7534], ["Y", 0.0951, 0.5152, 0.1416], ["O", 0.9848, 0.0205, 0.7115], ["Si", 0.8378, 0.7716, 0.0473], ["O", 0.5695, 0.7592, 0.0068], ["Y", 0.0517, 0.3016, 0.6236], ["O", 0.5967, 0.9605, 0.7414], ["O", 0.6121, 0.6671, 0.2957], ["Y", 0.3513, 0.3743, 0.6383], ["O", 0.1846, 0.379, 0.519], ["O", 0.6186, 0.2614, 0.8228], ["Y", 0.8288, 0.4543, 0.0371], ["O", 0.2829, 0.5552, 0.6465], ["Si", 0.3319, 0.1198, 0.6491], ["O", 0.7605, 0.8846, 0.0832], ["Si", 0.073, 0.0643, 0.0784], ["O", 0.1504, 0.9408, 0.0883], ["Y", 0.5367, 0.7899, 0.6558], ["O", 0.9683, 0.3777, 0.157], ["O", 0.0932, 0.3626, 0.7945], ["Y", 0.5588, 0.4451, 0.8694], ["Si", 0.6376, 0.4071, 0.5648], ["Y", 0.484, 0.5651, 0.3811], ["O", 0.699, 0.8357, 0.5081], ["Si", 0.0085, 0.7216, 0.3431], ["Si", 0.7403, 0.2162, 0.8754], ["O", 0.8181, 0.6288, 0.5301], ["O", 0.5343, 0.4355, 0.6565], ["O", 0.9444, 0.2256, 0.481], ["O", 0.7562, 0.0605, 0.4964], ["Si", 0.3122, 0.985, 0.8665], ["O", 0.6757, 0.9542, 0.3066], ["O", 0.9054, 0.8326, 0.6061], ["Y", 0.1992, 0.2531, 0.8977], ["Si", 0.0969, 0.8095, 0.1147], ["O", 0.8002, 0.6626, 0.1249], ["O", 0.9779, 0.0031, 0.4795], ["O", 0.4237, 0.5294, 0.0036], ["Si", 0.3135, 0.4778, 0.9395], ["Si", 0.8861, 0.1046, 0.4406], ["O", 0.4545, 0.69, 0.5207], ["Si", 0.9998, 0.9387, 0.6026], ["O", 0.9817, 0.4783, 0.6181], ["O", 0.9752, 0.8028, 0.0429], ["Si", 0.7584, 0.6595, 0.8249], ["O", 0.174, 0.3842, 0.2921], ["O", 0.281, 0.5641, 0.3846], ["O", 0.2904, 0.7684, 0.7054], ["O", 0.4058, 0.8257, 0.167], ["Y", 0.6088, 0.9257, 0.9311], ["Y", 0.0516, 0.5486, 0.8151], ["O", 0.1333, 0.1495, 0.1692], ["O", 0.6405, 0.4854, 0.4493], ["O", 0.557, 0.0029, 0.0986], ["O", 0.9884, 0.5422, 0.9855], ["O", 0.0788, 0.1171, 0.9449], ["Y", 0.7766, 0.5846, 0.31], ["Si", 0.6677, 0.9601, 0.4424], ["O", 0.4584, 0.6515, 0.7896], ["O", 0.5356, 0.995, 0.4893], ["O", 0.4028, 0.8974, 0.9258], ["O", 0.4456, 0.2002, 0.6488], ["O", 0.7598, 0.4314, 0.6334], ["Y", 0.3762, 0.0029, 0.1316], ["O", 0.8735, 0.7705, 0.3785], ["Si", 0.1626, 0.8279, 0.742], ["Si", 0.8563, 0.5325, 0.6291], ["O", 0.5129, 0.4022, 0.248], ["Si", 0.2484, 0.4275, 0.402], ["O", 0.1322, 0.887, 0.616], ["Si", 0.3283, 0.6356, 0.7482], ["O", 0.3175, 0.0755, 0.5174], ["O", 0.7405, 0.4327, 0.2124], ["O", 0.381, 0.3746, 0.4353], ["O", 0.7314, 0.0957, 0.9561], ["Y", 0.2639, 0.7246, 0.4965], ["O", 0.3424, 0.8762, 0.414], ["O", 0.3585, 0.3857, 0.8413], ["Y", 0.3885, 0.7235, 0.0111], ["O", 0.9802, 0.5988, 0.2817], ["O", 0.6272, 0.2726, 0.5199], ["O", 0.711, 0.5515, 0.8982], ["O", 0.834, 0.2987, 0.933], ["Y", 0.6286, 0.1323, 0.6665], ["O", 0.4149, 0.0809, 0.3143], ["O", 0.3127, 0.0964, 0.9503], ["Si", 0.6249, 0.361, 0.1729], ["O", 0.0766, 0.7301, 0.7767], ["O", 0.6816, 0.7102, 0.724], ["Si", 0.8268, 0.7693, 0.5123], ["O", 0.8008, 0.1554, 0.7604], ["O", 0.0828, 0.7145, 0.4566], ["O", 0.2553, 0.5922, 0.8676], ["Y", 0.9149, 0.0473, 0.8794], ["O", 0.9346, 0.046, 0.0833], ["O", 0.2156, 0.415, 0.0142], ["Y", 0.598, 0.8141, 0.1833], ["O", 0.6395, 0.2259, 0.2184]]}, "structure_after_r2scan": {"lattice_angstrom": [[11.501, -0.026, 0.016], [-0.026, 11.5, 0.183], [0.016, 0.183, 11.543]], "sites_fractional": [["Si", 0.3955, 0.9995, 0.4248], ["O", 0.3519, 0.0037, 0.7278], ["O", 0.8075, 0.7721, 0.9018], ["Y", 0.7487, 0.074, 0.1552], ["O", 0.8768, 0.1232, 0.3005], ["Y", 0.5063, 0.248, 0.3703], ["O", 0.1884, 0.9136, 0.8465], ["O", 0.1828, 0.7085, 0.0905], ["Y", 0.0309, 0.253, 0.2669], ["O", 0.2259, 0.1975, 0.6871], ["O", 0.0535, 0.8165, 0.2466], ["O", 0.6201, 0.3721, 0.0368], ["O", 0.8688, 0.6005, 0.7568], ["Y", 0.0947, 0.5191, 0.1449], ["O", 0.9818, 0.0139, 0.7047], ["Si", 0.8398, 0.7753, 0.0435], ["O", 0.5705, 0.7603, 0.0091], ["Y", 0.0482, 0.2906, 0.6324], ["O", 0.6003, 0.9612, 0.7403], ["O", 0.6119, 0.6651, 0.2951], ["Y", 0.3402, 0.3718, 0.6488], ["O", 0.178, 0.3801, 0.5247], ["O", 0.6276, 0.2631, 0.8187], ["Y", 0.8274, 0.4602, 0.0387], ["O", 0.277, 0.5565, 0.6531], ["Si", 0.3333, 0.1184, 0.6458], ["O", 0.7625, 0.8876, 0.0785], ["Si", 0.0723, 0.0666, 0.0647], ["O", 0.1528, 0.9464, 0.0885], ["Y", 0.5337, 0.791, 0.6545], ["O", 0.9664, 0.3804, 0.1614], ["O", 0.1113, 0.3618, 0.7947], ["Y", 0.5609, 0.444, 0.8675], ["Si", 0.6329, 0.4078, 0.569], ["Y", 0.4815, 0.565, 0.3851], ["O", 0.6967, 0.8342, 0.5074], ["Si", 0.0043, 0.723, 0.3428], ["Si", 0.7522, 0.2212, 0.8714], ["O", 0.8179, 0.6247, 0.5331], ["O", 0.5255, 0.4346, 0.6555], ["O", 0.9473, 0.2229, 0.4814], ["O", 0.7565, 0.0598, 0.4942], ["Si", 0.3118, 0.9832, 0.8625], ["O", 0.6772, 0.955, 0.3045], ["O", 0.9057, 0.8272, 0.6035], ["Y", 0.1951, 0.2526, 0.9193], ["Si", 0.0958, 0.8144, 0.1127], ["O", 0.806, 0.6634, 0.1223], ["O", 0.9788, 0.9994, 0.4726], ["O", 0.4267, 0.5302, 0.0104], ["Si", 0.3166, 0.4766, 0.9484], ["Si", 0.8874, 0.1047, 0.4385], ["O", 0.4535, 0.6899, 0.5212], ["Si", 0.0007, 0.9337, 0.5974], ["O", 0.9755, 0.4684, 0.6293], ["O", 0.9777, 0.8119, 0.0329], ["Si", 0.7593, 0.6647, 0.8238], ["O", 0.1745, 0.3814, 0.2953], ["O", 0.2774, 0.5639, 0.3862], ["O", 0.2957, 0.7691, 0.7082], ["O", 0.4075, 0.8264, 0.17], ["Y", 0.6087, 0.9277, 0.9298], ["Y", 0.0548, 0.5436, 0.8132], ["O", 0.1393, 0.1685, 0.1309], ["O", 0.6416, 0.4883, 0.4523], ["O", 0.5593, 0.0058, 0.0945], ["O", 0.9921, 0.5431, 0.9855], ["O", 0.0712, 0.106, 0.9258], ["Y", 0.7747, 0.5795, 0.3132], ["Si", 0.6679, 0.9605, 0.4404], ["O", 0.4623, 0.6444, 0.7881], ["O", 0.5348, 0.9941, 0.4847], ["O", 0.4029, 0.8974, 0.927], ["O", 0.4466, 0.1997, 0.6534], ["O", 0.7505, 0.4325, 0.6458], ["Y", 0.3786, 0.0046, 0.1273], ["O", 0.8687, 0.7696, 0.3774], ["Si", 0.1659, 0.8269, 0.7405], ["Si", 0.8527, 0.5289, 0.6369], ["O", 0.5101, 0.4015, 0.2522], ["Si", 0.2447, 0.4256, 0.407], ["O", 0.1355, 0.8867, 0.6128], ["Si", 0.3296, 0.6339, 0.7522], ["O", 0.3237, 0.0829, 0.5113], ["O", 0.7368, 0.4332, 0.2122], ["O", 0.3771, 0.3731, 0.4419], ["O", 0.7387, 0.0987, 0.9531], ["Y", 0.2606, 0.7208, 0.4995], ["O", 0.3367, 0.8774, 0.4179], ["O", 0.3605, 0.3837, 0.8528], ["Y", 0.3894, 0.7224, 0.0177], ["O", 0.9791, 0.5986, 0.2858], ["O", 0.6277, 0.2744, 0.5226], ["O", 0.7082, 0.5588, 0.9021], ["O", 0.836, 0.3129, 0.928], ["Y", 0.633, 0.1358, 0.669], ["O", 0.4128, 0.0797, 0.3071], ["O", 0.3122, 0.0958, 0.9422], ["Si", 0.6209, 0.36, 0.1755], ["O", 0.0792, 0.7267, 0.7737], ["O", 0.684, 0.7151, 0.7203], ["Si", 0.8241, 0.766, 0.5124], ["O", 0.8142, 0.1598, 0.7592], ["O", 0.0797, 0.7187, 0.4559], ["O", 0.2579, 0.5917, 0.8739], ["Y", 0.9094, 0.0237, 0.8734], ["O", 0.9362, 0.0494, 0.086], ["O", 0.2171, 0.4161, 0.026], ["Y", 0.6001, 0.8154, 0.1847], ["O", 0.6355, 0.2241, 0.2246]]}, "run_times": ["r²SCAN and HSE06 on the channel's crystal in our DFT code (4 atoms): 11 s on 16 vCPUs (Intel Xeon).", "melt, quench and vibrations of the glass with PET-MAD, 6 runs (110 atoms): 1,613 to 2,934 s each on 4 vCPUs (AMD EPYC).", "r²SCAN relaxation of the glass in our DFT code, 6 runs (110 atoms): 93 to 789 s each on 16 vCPUs (AMD EPYC, Intel Xeon).", "levels of the glass in our DFT code, once with HSE06 and twice with dielectric-dependent PBE0, 6 runs (110 atoms): 239 to 396 s each on 16 vCPUs (AMD EPYC, Intel Xeon).", "melt and quench of the insulator on the channel with PET-MAD, 10 runs (287 atoms): 650 to 1,681 s each on 16 vCPUs (AMD EPYC, Intel Xeon).", "r²SCAN relaxation of the stack in our DFT code, 10 runs (377 atoms): 355 to 463 s each on 16 vCPUs (AMD EPYC)."]}